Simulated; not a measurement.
{"material": "amorphous SiO₂/largely crystalline HfO₂ with an oxide layer of 75% Cs and 25% Mg", "family": "dipole layers between amorphous silica and largely crystalline hafnia", "design": {"dopant": "Cs", "codopant": "Mg", "share": 25}, "added_cations_1e14_per_cm2": {"Cs": 5.44, "Mg": 1.81}, "method": "Learned potentials made this structure. NEP89 quenched the two films, and PET-MAD relaxed them, and then, with every mass set to 25 u, melted the middle of the stack at 5000 K, held it at 3200 K for 4.5 ps, cooled it to 1400 K in 9 ps and then to 100 K, and relaxed it. r²SCAN at 500 eV (PAW, Γ point, dipole correction) then relaxed it for up to 12 steps, towards 0.12 eV/Å. Atoms tagged 0 stayed where the potentials put them, and those tagged 2 moved as one body. The undoped stacks' and crystalline oxides' values were calculated beforehand in the DFT code, with the same PAW files. A threshold shift is the vacuum step of a blank, which is the same stack with a layer of HfO₂, less this stack's.", "check_against_measurements": "This method missed its check: for six elements, differences between mean shifts were 0.32 V off, where 0.25 was allowed and predicting no change gives 0.44. That supports a large change's direction, and not its size. The other quantities are unchecked. No measured shift was compared for Cs.", "limits": "There is no silicon channel, gate metal or fixed charge, and the layer was put at the interface by hand. The potentials have no explicit long-range electrostatics. PET-MAD's energies favour large dipoles more than r²SCAN's do, so it probably exaggerates differences between layers. The slab's free faces can set its gap. The melt's height is fixed by an assumed volume for each oxide, which the added thickness mostly repeats.", "note": "This is one small glass. Its step scatters from glass to glass by 0.6 to 1.2 V, depending on the layer, so only the mean of many is a prediction. A state's shares are as the DFT code divides it among the atoms, and another division would give other shares.", "zero_of_the_shifts": "The blank only adds HfO₂ to HfO₂, which should shift nothing, yet its vacuum step lies 0.26 ± 0.05 V from that of the stack with no layer, for an unknown cause. So the zero of these shifts is unsure by about that much, and those from the blank were mostly more negative than the measured ones.", "threshold_shift_of_all_cells_V": {"mean": -1.752, "standard_error": 0.116, "cells": 122, "mean_from_the_stack_with_no_layer": -1.481}, "r2SCAN": {"vacuum_step_hafnia_less_silica_eV": 0.991, "slab_gap_eV": 3.253, "highest_filled_state_shares": {"Si": 0.0, "O": 0.95, "Hf": 0.05, "Cs": 0.0, "Mg": 0.0}, "lowest_empty_state_shares": {"Si": 0.28, "O": 0.68, "Hf": 0.0, "Cs": 0.04, "Mg": 0.0}, "threshold_shift_V": -2.857, "largest_force_left_eV_per_angstrom": 0.059, "dopants": {"Cs": {"effective_coordination_number": 6.74, "oxygen_bond_angstrom": 3.139, "share_of_its_oxygens_on_Si": 0.77, "share_of_its_oxygens_on_Hf": 0.31}, "Mg": {"effective_coordination_number": 4.47, "oxygen_bond_angstrom": 2.007, "share_of_its_oxygens_on_Si": 0.25, "share_of_its_oxygens_on_Hf": 0.88}}, "Si_O_Si_bridges": 44, "oxygens_on_one_Si": 8, "O_O_bonds": 0}, "structure_from_the_learned_potentials": {"cell_angstrom": [10.5, 10.5, 30.0], "elements": "Si O O O O Si O Si O O O O O O O O Si O O O O Si Si O Si Si Si Si O O O O O O O O O Si O O O Si Si O O O Si O Si Si Si Si O O Si O O O O O O O Si Si O O Si Si O Si O O O O O O O Hf O O O O O O Hf Hf Hf Hf Hf Hf Hf O O Hf Hf Hf Hf Hf Hf Hf Hf Hf Hf O O O O O Hf O O O Hf O O Hf O O O O O O O O O O O O O Hf O O Hf O O O O O Hf O O O O O O Cs O O Mg Cs Cs O Cs Cs Cs Mg O", "tags": "0000011001100101111111111000100010000001101111100111010010010100111111102211121211121211122221211111122122122111212211122212221222112222111221121111111111111", "positions_angstrom": [[9.438, 1.567, 7.45], [3.667, 6.087, 7.609], [10.252, 8.343, 5.83], [7.912, 2.169, 7.603], [0.241, 3.894, 8.731], [1.576, 5.328, 12.808], [6.229, 8.38, 11.62], [0.986, 3.529, 7.358], [6.335, 0.138, 7.364], [5.559, 0.176, 12.406], [6.317, 1.96, 14.351], [3.45, 8.221, 9.133], [4.907, 9.695, 5.473], [1.14, 2.484, 10.675], [9.073, 8.654, 8.329], [2.596, 2.335, 15.031], [0.491, 3.974, 10.363], [8.107, 1.093, 10.489], [9.538, 4.29, 11.002], [2.927, 6.23, 12.907], [4.476, 6.597, 15.122], [6.118, 6.838, 11.206], [8.796, 10.25, 11.219], [0.572, 5.871, 13.961], [8.509, 5.189, 10.059], [6.342, 1.71, 7.72], [2.511, 9.424, 8.543], [1.383, 8.343, 6.033], [8.08, 10.12, 12.666], [2.467, 2.821, 7.48], [5.47, 8.047, 7.413], [5.261, 2.635, 6.904], [5.407, 6.076, 12.465], [9.355, 0.16, 6.669], [1.267, 4.969, 6.684], [10.402, 2.577, 6.594], [9.43, 6.233, 9.07], [3.481, 10.419, 5.884], [10.253, 1.352, 8.844], [1.949, 0.055, 9.625], [5.318, 6.613, 9.742], [2.72, 5.62, 6.363], [4.34, 5.898, 13.712], [7.57, 3.851, 9.68], [5.95, 1.912, 9.277], [4.314, 4.288, 14.046], [1.708, 3.098, 16.224], [7.583, 8.795, 6.084], [6.082, 9.27, 6.549], [7.108, 2.382, 10.333], [6.538, 9.441, 12.876], [9.764, 7.876, 9.586], [2.229, 6.995, 5.599], [10.371, 0.283, 11.298], [9.071, 9.065, 6.74], [2.196, 9.582, 5.314], [1.925, 3.762, 13.099], [1.453, 8.596, 7.639], [3.56, 4.339, 5.696], [7.552, 6.109, 10.983], [3.37, 10.364, 7.525], [0.727, 8.016, 10.097], [4.518, 7.212, 8.422], [3.714, 2.834, 6.383], [8.781, 8.746, 10.658], [2.376, 4.578, 16.404], [3.242, 3.104, 13.778], [5.644, 1.711, 12.958], [4.012, 2.077, 12.806], [0.698, 1.0, 10.089], [6.394, 2.644, 11.762], [3.457, 1.497, 5.453], [0.274, 9.768, 22.659], [3.778, 1.994, 22.867], [9.538, 6.424, 17.206], [0.114, 0.802, 19.04], [8.979, 0.602, 20.931], [7.277, 0.522, 24.248], [8.971, 3.374, 21.061], [7.272, 9.768, 22.661], [5.577, 3.364, 21.023], [5.476, 5.877, 20.838], [2.065, 3.377, 21.017], [5.524, 6.928, 24.679], [7.273, 4.739, 20.493], [3.776, 0.52, 24.247], [9.026, 2.01, 19.527], [7.298, 9.93, 20.534], [0.578, 5.77, 16.106], [2.025, 8.359, 23.144], [9.026, 3.112, 23.163], [9.023, 4.486, 24.633], [2.026, 1.672, 24.683], [8.938, 7.313, 19.002], [5.525, 8.358, 23.143], [0.263, 9.828, 20.502], [2.024, 2.023, 19.312], [5.531, 2.013, 19.514], [5.543, 7.306, 19.394], [3.745, 4.789, 20.379], [3.736, 9.898, 20.505], [7.274, 5.778, 24.258], [3.774, 5.779, 24.258], [5.55, 0.583, 20.884], [9.024, 6.927, 24.679], [5.524, 9.733, 24.61], [7.259, 8.597, 18.893], [2.023, 4.486, 24.632], [5.526, 3.11, 23.164], [3.88, 0.826, 18.989], [4.25, 5.947, 18.588], [2.005, 0.56, 20.7], [0.274, 5.778, 24.257], [1.937, 5.804, 20.076], [3.773, 4.518, 22.678], [0.276, 0.522, 24.247], [8.943, 8.558, 20.945], [7.294, 0.869, 18.974], [1.827, 7.024, 16.975], [0.274, 4.52, 22.677], [5.525, 4.487, 24.632], [7.275, 4.52, 22.677], [2.025, 8.597, 20.973], [0.275, 1.997, 22.868], [9.028, 9.731, 24.612], [2.024, 6.928, 24.677], [3.832, 3.281, 19.097], [3.775, 7.242, 22.862], [0.274, 7.241, 22.86], [9.025, 8.357, 23.144], [7.162, 6.089, 18.927], [0.216, 3.338, 19.135], [2.027, 3.111, 23.164], [9.026, 1.67, 24.685], [7.275, 7.241, 22.861], [7.277, 1.996, 22.869], [0.197, 3.658, 15.923], [7.267, 3.33, 19.046], [0.369, 4.657, 20.594], [5.528, 1.671, 24.686], [2.026, 9.733, 24.612], [9.23, 5.835, 20.342], [5.569, 8.585, 21.005], [3.77, 9.767, 22.659], [1.341, 5.138, 11.149], [2.468, 9.041, 12.174], [1.87, 1.984, 17.332], [3.876, 8.539, 18.985], [2.031, 7.546, 19.027], [9.176, 2.686, 13.569], [3.976, 3.881, 10.193], [6.335, 8.925, 14.327], [3.918, 10.099, 16.164], [6.852, 4.627, 16.309], [8.093, 10.026, 16.189], [3.532, 6.082, 16.777], [0.171, 8.403, 19.02]]}, "structure_after_r2SCAN": {"cell_angstrom": [10.5, 10.5, 30.0], "elements": "Si O O O O Si O Si O O O O O O O O Si O O O O Si Si O Si Si Si Si O O O O O O O O O Si O O O Si Si O O O Si O Si Si Si Si O O Si O O O O O O O Si Si O O Si Si O Si O O O O O O O Hf O O O O O O Hf Hf Hf Hf Hf Hf Hf O O Hf Hf Hf Hf Hf Hf Hf Hf Hf Hf O O O O O Hf O O O Hf O O Hf O O O O O O O O O O O O O Hf O O Hf O O O O O Hf O O O O O O Cs O O Mg Cs Cs O Cs Cs Cs Mg O", "tags": "0000011001100101111111111000100010000001101111100111010010010100111111102211121211121211122221211111122122122111212211122212221222112222111221121111111111111", "positions_angstrom": [[9.438, 1.567, 7.45], [3.667, 6.087, 7.609], [10.252, 8.343, 5.83], [7.912, 2.169, 7.603], [0.241, 3.894, 8.731], [1.64, 5.228, 12.701], [6.252, 8.316, 11.506], [0.986, 3.529, 7.358], [6.335, 0.138, 7.364], [5.661, 0.136, 12.159], [6.287, 1.811, 14.222], [3.45, 8.221, 9.133], [4.907, 9.695, 5.473], [1.158, 2.455, 10.645], [9.073, 8.654, 8.329], [2.658, 1.983, 14.672], [0.534, 3.951, 10.35], [8.127, 1.01, 10.428], [9.603, 4.298, 11.019], [2.968, 6.145, 12.904], [4.631, 6.361, 15.054], [6.142, 6.771, 11.143], [8.82, 10.188, 11.187], [0.55, 5.659, 13.798], [8.566, 5.155, 10.054], [6.342, 1.71, 7.72], [2.511, 9.424, 8.543], [1.383, 8.343, 6.033], [8.11, 10.025, 12.631], [2.467, 2.821, 7.48], [5.47, 8.047, 7.413], [5.261, 2.635, 6.904], [5.421, 5.971, 12.351], [9.355, 0.16, 6.669], [1.267, 4.969, 6.684], [10.402, 2.577, 6.594], [9.43, 6.233, 9.07], [3.481, 10.419, 5.884], [10.253, 1.352, 8.844], [1.956, 0.049, 9.612], [5.342, 6.567, 9.681], [2.72, 5.62, 6.363], [4.408, 5.734, 13.628], [7.681, 3.801, 9.634], [5.978, 1.904, 9.275], [4.364, 4.112, 13.875], [1.785, 2.633, 15.948], [7.583, 8.795, 6.084], [6.082, 9.27, 6.549], [7.185, 2.347, 10.29], [6.542, 9.389, 12.751], [9.789, 7.849, 9.566], [2.229, 6.995, 5.599], [10.382, 0.245, 11.277], [9.071, 9.065, 6.74], [2.196, 9.582, 5.314], [2.015, 3.662, 12.91], [1.453, 8.596, 7.639], [3.56, 4.339, 5.696], [7.576, 6.058, 10.94], [3.37, 10.364, 7.525], [0.76, 8.019, 10.046], [4.518, 7.212, 8.422], [3.714, 2.834, 6.383], [8.816, 8.678, 10.65], [2.458, 4.096, 16.193], [3.301, 2.929, 13.558], [5.688, 1.637, 12.795], [4.088, 2.004, 12.496], [0.704, 0.981, 10.08], [6.513, 2.643, 11.717], [3.457, 1.497, 5.453], [0.376, 9.141, 22.294], [3.88, 1.367, 22.502], [9.595, 5.905, 16.916], [0.223, 0.2, 18.663], [9.083, -0.008, 20.556], [7.379, -0.105, 23.883], [9.081, 2.753, 20.692], [7.375, 9.14, 22.296], [5.672, 2.752, 20.639], [5.59, 5.269, 20.533], [2.169, 2.744, 20.642], [5.627, 6.302, 24.314], [7.386, 4.113, 20.157], [3.878, -0.107, 23.882], [9.13, 1.408, 19.163], [7.386, 9.338, 20.181], [0.649, 5.317, 15.889], [2.127, 7.732, 22.779], [9.128, 2.485, 22.798], [9.126, 3.859, 24.268], [2.128, 1.045, 24.318], [9.022, 6.738, 18.756], [5.628, 7.732, 22.778], [0.363, 9.248, 20.149], [2.129, 1.41, 18.951], [5.629, 1.4, 19.135], [5.656, 6.682, 19.09], [3.872, 4.152, 20.034], [3.839, 9.28, 20.15], [7.376, 5.151, 23.893], [3.877, 5.152, 23.892], [5.647, -0.012, 20.509], [9.126, 6.3, 24.314], [5.626, 9.106, 24.246], [7.346, 7.996, 18.558], [2.125, 3.859, 24.267], [5.628, 2.483, 22.799], [3.968, 0.196, 18.623], [4.415, 5.286, 18.283], [2.105, -0.051, 20.335], [0.377, 5.151, 23.892], [2.054, 5.18, 19.718], [3.875, 3.891, 22.313], [0.378, -0.105, 23.882], [9.029, 7.943, 20.592], [7.4, 0.256, 18.601], [1.911, 6.553, 16.715], [0.376, 3.893, 22.312], [5.627, 3.86, 24.267], [7.378, 3.893, 22.312], [2.124, 7.988, 20.609], [0.378, 1.37, 22.503], [9.13, 9.104, 24.247], [2.126, 6.301, 24.312], [3.929, 2.654, 18.724], [3.877, 6.615, 22.497], [0.376, 6.614, 22.495], [9.128, 7.73, 22.779], [7.284, 5.488, 18.633], [0.317, 2.744, 18.756], [2.129, 2.484, 22.798], [9.128, 1.044, 24.32], [7.377, 6.614, 22.496], [7.379, 1.369, 22.504], [0.285, 3.205, 15.628], [7.377, 2.726, 18.685], [0.489, 4.035, 20.24], [5.63, 1.044, 24.321], [2.128, 9.106, 24.247], [9.356, 5.216, 20.017], [5.668, 7.993, 20.653], [3.872, 9.14, 22.294], [1.43, 5.127, 11.034], [2.642, 9.023, 12.178], [1.943, 1.425, 16.95], [3.979, 7.893, 18.65], [2.1, 6.973, 18.778], [9.203, 2.422, 13.493], [4.039, 3.875, 10.146], [6.223, 8.852, 14.166], [3.849, 9.45, 15.987], [6.921, 4.14, 16.091], [8.337, 9.361, 16.014], [3.608, 5.608, 16.576], [0.255, 7.827, 18.685]]}, "run_times": ["melt and quench of 2 cells with the learned potential PET-MAD, 64 runs (157 atoms): 2,923 to 5,324 s each on 4 vCPUs (AMD EPYC, Intel Xeon).", "r²SCAN relaxation, 126 runs (157 atoms): 111 to 1,093 s each on 16 vCPUs (AMD EPYC, Intel Xeon).", "HSE06 single point, 4 runs (157 atoms): 379 to 848 s each on 16 vCPUs (AMD EPYC, Intel Xeon)."]}